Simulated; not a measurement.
{"formula": "GdYCF2", "space_group": "P3m1", "property": "Bader charges", "method": {"name": "r²SCAN, with Bader's analysis of the density", "program": "our DFT code", "known_error": "In our tests on over 100 crystals, our DFT code's and VASP's mean charges of an element differed by 0.01 e in the median, and by about 0.3 e at most, in perchlorates, where our DFT code's match a calculation with all the electrons."}, "notes": ["A Bader charge is not an oxidation state: in a salt it's usually smaller, and in an alloy it also counts how the atoms share the space.", "Our own script averages the atoms' charges, and gives any maximum of the density on a bond between two like atoms of a non-metal or metalloid to those atoms.", "The remaining notes are on the crystal's structure and ground state.", "The gap in r²SCAN is typically 20 to 30% too narrow, by our tests.", "r²SCAN can choose the wrong magnetic order, or give one to a crystal that really has none."], "values": {"mean_charges_e": {"Gd": 1.9, "Y": 2.04, "C": -2.24, "F": -0.85}, "mean_basin_volumes_Å3": {"Gd": 15.7, "Y": 13.5, "C": 20.1, "F": 13.0}}, "structure": {"cell": {"a": 3.693, "c": 6.382}, "sites": [["Gd", "1a", 0, 0, 0], ["Y", "1b", "1/3", "2/3", 0.4287], ["C", "1c", "2/3", "1/3", 0.213], ["F", "1a", 0, 0, 0.5916], ["F", "1b", "1/3", "2/3", 0.8167]], "relaxed_in": "r²SCAN", "starting_structure": "a calculated one from the Open Quantum Materials Database"}, "ground_state": {"method": "r²SCAN", "program": "our DFT code", "energy_above_hull_meV_per_atom": 1, "magnetic_order": "antiferromagnetic"}, "run_times": {"this_property": ["Our DFT code, r²SCAN single point with Bader charges (10 atoms, 288 k-points, spin-polarised): 67 s on 16 vCPUs (Intel Xeon)."]}}